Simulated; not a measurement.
{"formula": "CsGdMgTe3", "space_group": "Cmcm", "property": "magnetic ordering temperature, exchange couplings and magnons", "method": {"name": "r²SCAN+rVV10 fit to collinear orders' energies, with a classical Monte Carlo", "program": "The DFT code and UppASD 6.0.2", "known_error": "Our tests had too few crystals with such spins to give its error."}, "notes": ["The couplings are from the energies of collinear orders, with the relaxed crystal held. 12 runs were made, in cells of up to 24 atoms. The k-meshes have 12 to 24 points.", "The Curie–Weiss temperature is much rougher than an ordering temperature, and can have the wrong sign where couplings compete.", "A coupling's neighbours are the number of such pairs that an atom of its first site has, on average.", "With the same couplings, quantum spins S would have mean-field and Curie–Weiss temperatures (S + 1)/S times as large as these classical ones.", "The model leaves out the spins' dipolar energy, which matters where they order at a few kelvin.", "The values leave out spin–orbit coupling.", "The remaining notes are on the crystal's structure and ground state.", "The gap in r²SCAN+rVV10 is typically 20 to 30% too narrow, by our tests.", "With spin–orbit coupling a gap in r²SCAN+rVV10 is usually too narrow, so it needn't be nearer the real one than the gap without.", "r²SCAN+rVV10 can choose the wrong magnetic order, or give one to a crystal that really has none."], "caution": "Some of these results are doubtful; see the notes after them.", "values": {"neel_temperature_K": 3.8, "mean_field_temperature_K": 9.1, "curie_weiss_temperature_K": -9.1, "model_keeps_the_order": true, "magnon_bandwidth_meV": 0.67, "fastest_magnon_speed_km_per_s": 0.48, "mean_spins_with_what_they_induce_μB": {"Gd": 7.0}, "chief_couplings": [{"pair": "Gd–Gd", "distance_Å": 4.53, "neighbours": 2, "spins": "opposed", "J_meV": -0.45}, {"pair": "Gd–Gd", "distance_Å": 5.95, "neighbours": 2, "spins": "opposed", "J_meV": -0.73}]}, "structure": {"cell": {"a": 4.534, "b": 16.693, "c": 11.898}, "sites": [["Cs", "4c", 0, 0.2558, 0.25], ["Gd", "4a", 0, 0, 0], ["Mg", "4c", 0, 0.5395, 0.25], ["Te", "4c", 0, 0.9397, 0.25], ["Te", "8f", 0, 0.3758, 0.5515]], "relaxed_in": "r²SCAN+rVV10", "starting_structure": "a calculated one, made by putting other elements into a structure from the Materials Project or the Crystallography Open Database and relaxing it with the learned potential PET-OMat"}, "ground_state": {"method": "r²SCAN+rVV10", "program": "dft", "energy_above_hull_meV_per_atom": 0, "magnetic_order": "antiferromagnetic"}, "notes_on_the_results": {"notes": ["They are fitted to E = −Σ J e·e over pairs of unit vectors, so a positive J favours parallel spins. There are 4 couplings, out to 8.6 Å, which take in those of longer bonds. Of the couplings, 2 are too small to tell from none, and taken as none. The model lacks a coupling between spins two steps apart along a row of neighbours, at 9.1 Å, which no order in a merely doubled cell can show. The fit misses the energies by 0.09 meV per spin, where those energies span 2.4 meV per spin. So large a misfit could hide weak couplings that matter, so the results are rough.", "All of one atom's couplings add up to: Gd +2.36 meV. In such a sum each counts as positive where it favours this order. In the model, parallel spins lie 2.4 meV per spin above this order, with the structure held.", "In the model this order is stable against every small turn, so no spiral, canting or other order lies lower. But the coupling that the model lacks, two steps along a row, can turn such an order into a spiral, and usually lowers the ordering temperature. So a spiral isn't ruled out for the crystal.", "In one direction its order has next to no stiffness, since its layers or chains are hardly coupled or since couplings cancel, and a lone layer or chain of such spins never quite orders. So the Monte Carlo's figure is only an estimate: the temperature at which the order spreads across the finite sample that was simulated, or across one of its layers. Whether and where the real crystal orders would depend on its anisotropy and on quantum fluctuations, which are left out.", "The magnons are from linear spin-wave theory without anisotropy. The long waves' speed in the slowest direction couldn't be settled.", "The remaining notes are on the crystal's structure and ground state.", "The ground state's band edges weren't searched for again with spin–orbit coupling, so its gap with that may be too wide."]}, "run_times": {"this_property": ["r²SCAN+rVV10 single point, 10 runs (24 atoms, spin-polarised): from 15 s to 40 s (both of those: 12 k-points) on 16 vCPUs (Intel Xeon), summing to 3.5 min.", "r²SCAN+rVV10 single point, 2 runs (12 atoms, 24 k-points, spin-polarised): 39 to 40 s each on 4 vCPUs (Intel Xeon).", "UppASD, classical Heisenberg Monte Carlo temperature scan with the model's ground state and spin waves (4 spins and 8 couplings per cell, supercells of some thousands of spins): 66 s on 16 vCPUs (AMD EPYC).", "Together these used 79 vCPU-minutes."]}}